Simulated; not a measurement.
{"formula": "Li3BS3", "space_group": "Pnma", "property": "point defect", "of": {"defect": "N on S's site", "site": ["S", "8d", 0.078, 0.5939, 0.2417]}, "method": {"name": "r²SCAN supercell at one k-point, searched from several starting structures in PBEsol, corrected for its size, and set against HSE06's band edges", "program": "VASP 6.6.1, with our DFT code for the band edges and the permittivity, and pydefect 0.10.1 for the correction", "known_error": "Twenty-four acceptors' levels were 0.26 eV from measured ones on average, and mostly too deep; formation energies were 0.5 eV off for Schottky and Frenkel pairs, nearly all in halides, and a like calculation of neutral oxygen vacancies was 0.8 eV off."}, "notes": ["Charges from +1 to −1 were calculated, in a supercell of 56 atoms whose images lie 10.2 Å apart. There, at one mean-value k-point, away from Γ, VASP relaxed eleven defect structures with PBEsol, and then, with r²SCAN, the best at each charge that the defect held. A relaxation stops, often at its first step in the second functional, once it is predicted to gain under 4 meV more in the first or 8 meV in the second, and that gain is counted. One that runs out of steps may have up to 50 meV left. The size correction (after Kumagai and Oba) uses a static permittivity of 5.4 to 7.3 by axis. Of two sites it is on the one that is lowest at a charge of −1, by 0.03 eV in PBEsol. Its other charges were started only there, and on another site its levels may differ.", "N₂ is taken as no richer than at 1000 K and 1 bar, and all else is at 0 K.", "The remaining notes are on the crystal's structure and ground state.", "The gap in r²SCAN is typically 20 to 30% too narrow, by our tests."], "caution": "Some of these results are doubtful; see the notes after them.", "structure": {"cell": {"a": 8.117, "b": 10.099, "c": 6.164}, "sites": [["Li", "4c", 0.0045, 0.25, 0.0479], ["Li", "8d", 0.17, 0.5095, 0.6039], ["B", "4c", 0.3809, 0.25, 0.8824], ["S", "4c", 0.2976, 0.25, 0.1584], ["S", "8d", 0.078, 0.5939, 0.2417]], "relaxed_in": "r²SCAN", "starting_structure": "a measured one from the Crystallography Open Database"}, "values": {"host_band_gap_eV": 4.13, "stable_charges": [1, 0, -1], "transition_levels": [{"charges": "+1/0", "above_valence_band_eV": 0.87, "below_conduction_band_eV": 3.27}, {"charges": "0/-1", "above_valence_band_eV": 1.65, "below_conduction_band_eV": 2.48}], "formation_energy_with_fermi_level_at_valence_band_top_eV": {"+1": 2.58, "0": 3.45, "-1": 5.1}, "formation_energy_with_fermi_level_in_mid_gap_eV": 3.03, "growth_for_these_energies": {"favours_the_defect": "most", "chemical_potentials_from_elements_at_0_K_eV": {"N": -1.3, "S": 0.0}, "in_equilibrium_with": ["elemental S", "solid Li₂S from the Materials Project", "solid BN from the Materials Project"]}, "unpaired_electrons": {"+1": 0, "0": 1, "-1": 0}, "capture_of_a_carrier": {"charge_before": 0, "captures": "electron", "zero_phonon_line_eV": 2.48, "relaxation_energy_eV": 1.37, "mean_phonon_energy_meV": 49, "huang_rhys_factor": 28.2, "classical_barrier_to_nonradiative_capture_eV": 0.22, "emission_peak_if_radiative_eV": 1.11, "emission_width_at_300_K_eV": 0.71}}, "ground_state": {"method": "r²SCAN", "program": "our DFT code", "energy_above_hull_meV_per_atom": 0, "magnetic_order": "none"}, "notes_on_the_results": {"notes": ["Aligned by the mean electrostatic potential, HSE06's valence-band top lies 0.46 eV below r²SCAN's, and its conduction-band bottom 0.18 eV above r²SCAN's, whose gap is 3.49 eV with the supercell's settings. Unless it is said below, a deep level stays put while those edges move, so its depth changes by that edge's shift.", "At a charge of −1, it has 1 B at 1.37 Å and 4 Li at 1.97 to 2.07 Å, where S had 1 B at 1.83 Å and 4 Li at 2.45 to 2.50 Å, and lies 0.3 Å off the site. At a charge of 0, with one unpaired electron and 69% of the atoms' spin on one N, it has 1 B at 1.38 Å and 3 Li at 2.06 to 2.14 Å, where S had 1 B at 1.83 Å and 4 Li at 2.45 to 2.50 Å (of which 1 Li is now 3.59 Å away), and lies 0.6 Å off the site, and one Li atom has moved 0.7 Å away from the defect's site. At a charge of +1, it has 1 B at 1.37 Å and 3 Li at 2.04 to 2.37 Å, where S had 1 B at 1.83 Å and 4 Li at 2.45 to 2.50 Å (of which 1 Li is now 4.10 Å away), and lies 1.0 Å off the site, and one Li atom has moved 1.0 Å away from the defect's site.", "At a charge of 0 the defect can capture an electron from the conduction-band bottom, which frees 2.48 eV. The atoms then move, by 4.8 amu^½ Å in mass-weighted distance, and give 1.37 eV to phonons, so the emission peaks at 1.11 eV. Of that relaxation, 0.28 eV is the correction for the cell's size, mostly for the ions' polarisation beyond it. The motion and its forces are only those within the cell. By the forces that set off that motion, the phonons' mean energy is 49 meV, and so the Huang–Rhys factor is 28. That makes the band 0.61 eV wide at half its height in the cold, and 0.71 eV at 300 K. The two states' parabolas cross 0.22 eV up, which is the classical barrier to capture without light. Any error in HSE06's gap passes into these energies. Stiff modes rule the phonons' mean energy, so the Huang–Rhys factor is a lower bound. The electron is taken from its band's edge, though by this method it first traps itself in this crystal, by 0.31 eV, which would lower the zero-phonon line by as much. In our tests in GaN, this method's emission peaks were 0.15 to 0.9 eV too low.", "Only the nearest neighbours are listed, so longer bonds may be left out. HSE06 often makes so wide a gap too narrow, by a few tenths of an eV or, in the widest, by over 2 eV, so levels may lie further from one edge or both than is given, and one just inside the true gap may be missed. The edges' error also passes into the formation energies of charged states, and of those with a shallow or localised carrier.", "The remaining notes are on the crystal's structure and ground state.", "Only estimates put some other structures of this formula higher, so one may still be lower. They rest partly on a stored DFT result in ABINIT's r²SCAN, shifted by a fit to the scale of our DFT code's r²SCAN, and partly on a structure that a learned potential relaxed, and DFT didn't."]}, "run_times": {"this_property": ["Our DFT code, r²SCAN single point (28 atoms, 24 k-points): 9 s on 4 vCPUs (AMD EPYC).", "Our DFT code, HSE06 single point with band energies (28 atoms, 12 k-points, bands at 4 k-points): 93 s on 16 vCPUs (AMD EPYC).", "Our DFT code, r²SCAN single point with band energies (28 atoms, 54 k-points, bands at 4 k-points): 5 s on 16 vCPUs (AMD EPYC).", "Our DFT code, r²SCAN DFPT Γ-point phonons, permittivity and Born charges with their ground state (28 atoms, 24 k-points, further k-points of its own for the field's response): 48 s on 16 vCPUs (AMD EPYC).", "pydefect, finite-size charge corrections, 12 runs: 2 to 8 s each on 4 vCPUs (AMD EPYC), summing to 56 s.", "Its runs, timed or not, include those on the perfect crystal, and any on an element, but not those behind its hull of competing phases."]}}